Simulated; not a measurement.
{"formula": "CuAu6Zn3", "space_group": "P2_1/m", "property": "relaxed structure and formation energy", "method": {"name": "r²SCAN", "program": "our DFT code", "known_error": "On alloys and other crystals with few anions or none in our tests, it missed measured formation enthalpies by 0.05 eV per atom and volumes by 1.5% on average. Its competing phases and elements may have used any of our builds. Put on one zero, their energies agreed within 0.13 meV per atom in nine of ten, but about one magnetic run in fifty ended in another state."}, "notes": ["A learned potential took the relaxation's first steps, and DFT finished it. No distortion of lower symmetry was looked for, except any that an order of spins or orbitals brings, so the crystal may be unstable against one.", "The values with spin–orbit coupling rest on a further run, with no atom moved. All the others leave it out. In our tests on six compounds, our DFT code and VASP differed by 0.01 eV per atom on average in the coupling's effect on the formation energy.", "The hull is built from a list of measured and predicted phases of these elements, in the same method. Most of those were relaxed by a learned potential and then loosely by DFT, which in a few left the potential's cell as it was.", "In our tests the cohesive energies of 22 transition metals missed by 0.4 eV per atom on average, and a compound carries its elements' errors in proportion.", "The states at the Fermi level are averaged over about 0.1 eV.", "A label such as Au1 counts that element's sites, in the structure's order.", "The formation energy is relative to fcc Cu, fcc Au and hcp Zn.", "Our list of phases has no other structure of this formula, so none was compared."], "structure": {"cell": {"a": 7.478, "b": 4.593, "c": 9.876, "beta": 110.99}, "sites": [["Cu", "2e", 0.1157, 0.25, 0.0758], ["Au", "2e", 0.1023, 0.25, 0.5764], ["Au", "2e", 0.2891, 0.25, 0.365], ["Au", "2e", 0.5074, 0.25, 0.6671], ["Au", "2e", 0.5158, 0.25, 0.1709], ["Au", "2e", 0.729, 0.25, 0.983], ["Au", "2e", 0.9343, 0.25, 0.7918], ["Zn", "2e", 0.3181, 0.25, 0.8773], ["Zn", "2e", 0.7036, 0.25, 0.4746], ["Zn", "2e", 0.9067, 0.25, 0.2709]], "relaxed_in": "r²SCAN", "before_relaxation": {"source": "a calculated one from the Alexandria database", "space_group": "P2_1/m", "cell": {"a": 7.617, "b": 4.649, "c": 9.967, "beta": 110.96}, "sites": [["Cu", "2e", 0.1144, 0.25, 0.0745], ["Au", "2e", 0.1039, 0.25, 0.5761], ["Au", "2e", 0.2905, 0.25, 0.3648], ["Au", "2e", 0.5073, 0.25, 0.6679], ["Au", "2e", 0.5145, 0.25, 0.1697], ["Au", "2e", 0.7299, 0.25, 0.9832], ["Au", "2e", 0.9327, 0.25, 0.79], ["Zn", "2e", 0.3179, 0.25, 0.8761], ["Zn", "2e", 0.7036, 0.25, 0.4752], ["Zn", "2e", 0.9082, 0.25, 0.272]]}}, "values": {"formation_energy_eV_per_atom": -0.151, "energy_above_hull_meV_per_atom": 17, "cohesive_energy_eV_per_atom": 3.04, "band_gap_eV": 0.0, "states_at_fermi_level_per_eV_per_atom": 0.25, "unenhanced_sommerfeld_coefficient_mJ_per_K2_per_mol_of_atoms": 0.58, "density_g_per_cm3": 15.12, "volume_Å3_per_atom": 15.83, "magnetic_order": "none", "formation_energy_with_spin_orbit_eV_per_atom": -0.161, "band_gap_with_spin_orbit_eV": 0.0, "states_at_fermi_level_with_spin_orbit_per_eV_per_atom": 0.25, "dimensions_of_bonding": 3, "is_polar": false, "nearest_neighbours_Å": {"Cu–Au": 2.64, "Au–Zn": 2.67}, "neighbours": {"Cu": "8 Au at 2.64 to 2.80 Å, 2 Zn at 2.87 and 2.88 Å and 2 Cu at 2.94 Å [anticuboctahedron]", "Au1": "7 Zn at 2.76 to 2.86 Å and 5 Au (2 at 2.83, 2 at 2.87 and 1 at 2.90 Å) [anticuboctahedron]", "Au2": "4 Zn (1 at 2.67, 2 at 2.78 and 1 at 2.89 Å), 1 Cu at 2.68 Å and 7 Au at 2.83 to 2.98 Å [anticuboctahedron]", "Au3": "4 Zn (1 at 2.79, 2 at 2.85 and 1 at 2.90 Å) and 8 Au at 2.83 to 2.98 Å [anticuboctahedron]", "Au4": "5 Zn (3 at 2.73, 1 at 2.74 and 1 at 2.82 Å), 1 Cu at 2.80 Å and 6 Au at 2.84 to 2.99 Å [anticuboctahedron]", "Au5": "4 Zn (1 at 2.67, 2 at 2.77 and 1 at 2.87 Å), 3 Cu (1 at 2.70 and 2 at 2.73 Å) and 5 Au at 2.83 to 2.99 Å [anticuboctahedron]", "Au6": "3 Cu (1 at 2.64 and 2 at 2.73 Å), 4 Zn (1 at 2.69, 2 at 2.76 and 1 at 2.99 Å) and 5 Au (2 at 2.83, 2 at 2.93 and 1 at 2.98 Å) [anticuboctahedron]", "Zn1": "9 Au at 2.69 to 2.90 Å, 1 Cu at 2.87 Å and 2 Zn at 2.91 Å [anticuboctahedron]", "Zn2": "11 Au at 2.78 to 2.99 Å and 1 Zn at 2.92 Å [anticuboctahedron]", "Zn3": "8 Au at 2.67 to 2.84 Å, 1 Cu at 2.88 Å and 3 Zn (2 at 2.91 and 1 at 2.92 Å) [anticuboctahedron]"}, "lowest_mixture_of_other_formulas": [{"formula": "Au5Zn3", "space_group": "Ibam", "share_of_atoms": 0.4, "formation_energy_eV_per_atom": -0.192, "structure_is_from": "the Materials Project"}, {"formula": "CuAu2Zn", "space_group": "Fm-3m", "share_of_atoms": 0.4, "formation_energy_eV_per_atom": -0.153, "structure_is_from": "the Materials Project"}, {"formula": "Au3Zn", "space_group": "Cmce", "share_of_atoms": 0.2, "formation_energy_eV_per_atom": -0.149, "structure_is_from": "the Materials Project"}], "energy_above_that_mixture_meV_per_atom": 17}, "notes_on_the_results": {"notes": ["No lower state came from starting with parallel spins."]}, "run_times": {"relaxation_and_ground_state": ["The learned potential PET-MAD, first guess at the structure, which DFT may not use (20 atoms): 10 s on 4 vCPUs (AMD EPYC).", "Our DFT code, r²SCAN single point (20 atoms, 36 k-points, spin-polarised): 20 s on 4 vCPUs (AMD EPYC).", "Our DFT code, r²SCAN single point, 4 runs (20 atoms): from 15 s (96 k-points, light settings) to 40 s (280 k-points) on 16 vCPUs (Intel Xeon), summing to 89 s.", "Our DFT code, r²SCAN relaxation, 2 runs (20 atoms): 66 s (120 k-points, 11 steps) and 81 s (280 k-points, 7 steps) on 16 vCPUs (Intel Xeon).", "Our DFT code, r²SCAN single point with band energies (20 atoms, 144 k-points, bands at 216 k-points): 75 s on 16 vCPUs (Intel Xeon).", "Our DFT code, r²SCAN single point with density of states (20 atoms, 60 k-points, 480-point k-mesh for the density of states): 39 s on 16 vCPUs (Intel Xeon).", "Our DFT code, r²SCAN+SOC single point with density of states (20 atoms, 60 k-points, 480-point k-mesh for the density of states): 3.4 min on 16 vCPUs (Intel Xeon).", "Together these used 2.5 vCPU-hours."]}}